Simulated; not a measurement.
{"material": "amorphous As₃₉S₆₁", "nominal_atomic_percent": {"As": 39.0, "S": 61.0}, "how_its_cells_were_made": "A learned potential (a NEP) cooled 6 melts of about 100 atoms (starting temperature 1200 K) at 0.7 K/ps, under 0.3 GPa, and another, PET-MAD, annealed them. VASP, in r²SCAN+rVV10 without spin, then relaxed each glass's atoms and volume at 0 K. The melts were cooled under a load, which was chosen to bring six trial glasses near their measured densities. So fast a quench leaves more disorder than a real glass has, and the composition may really crystallise or unmix.", "cell": "Number 1 of 6. One cell's values scatter about the glass's.", "atoms_in_the_cell": {"As": 38, "S": 60}, "structure": {"method": "A learned potential's quench, last relaxed in r²SCAN+rVV10 by our DFT code.", "cubic_cell_side_angstrom": 13.802, "positions_angstrom": {"As": [[4.77, 13.16, 12.51], [8.37, 5.98, 6.25], [11.3, 9.9, 1.21], [11.16, 0.23, 3.37], [7.59, 6.77, 2.8], [2.15, 4.18, 4.52], [10.86, 11.12, 6.61], [3.5, 7.95, 4.52], [7.57, 12.85, 11.03], [9.81, 0.14, 11.46], [1.14, 1.36, 11.47], [13.27, 12.28, 0.28], [7.23, 4.93, 9.29], [5.24, 4.11, 3.68], [10.04, 2.99, 2.16], [0.69, 12.92, 9.03], [4.19, 7.22, 12.64], [11.17, 2.46, 10.07], [3.92, 13.62, 2.02], [4.17, 11.88, 5.81], [5.91, 3.72, 0.46], [13.14, 4.62, 6.97], [0.44, 7.53, 6.4], [13.4, 2.16, 4.95], [6.02, 12.41, 8.5], [7.64, 13.09, 2.22], [10.56, 8.94, 4.37], [6.0, 9.93, 11.67], [6.23, 7.79, 8.29], [11.67, 8.29, 8.68], [7.23, 1.27, 4.77], [5.44, 2.66, 11.37], [13.03, 6.73, 11.68], [3.17, 10.28, 2.37], [4.73, 1.44, 7.12], [12.17, 3.65, 13.53], [12.69, 12.5, 10.85], [1.61, 8.65, 13.57]], "S": [[9.43, 2.4, 11.55], [11.97, 4.26, 1.89], [10.38, 2.2, 4.27], [10.49, 4.17, 8.64], [10.39, 0.43, 9.28], [2.88, 6.95, 0.65], [1.79, 2.14, 5.51], [12.79, 0.68, 11.99], [0.63, 4.02, 13.46], [12.39, 9.91, 5.38], [9.98, 10.62, 2.93], [7.67, 11.19, 12.58], [8.53, 5.83, 0.84], [11.29, 10.56, 8.74], [0.88, 1.33, 9.22], [7.46, 4.09, 7.16], [0.39, 11.36, 12.15], [1.72, 8.96, 3.56], [8.43, 5.09, 4.11], [8.22, 6.98, 9.09], [4.95, 1.18, 4.87], [6.81, 0.63, 7.65], [12.29, 5.13, 9.02], [5.61, 12.12, 1.68], [13.35, 7.71, 13.69], [13.36, 10.65, 1.88], [4.27, 11.38, 11.21], [0.89, 3.63, 11.46], [7.01, 5.52, 13.34], [4.07, 4.68, 5.57], [7.05, 1.45, 2.46], [9.26, 9.53, 6.1], [5.17, 5.92, 9.08], [11.63, 8.38, 10.95], [4.24, 0.85, 10.8], [2.9, 13.21, 0.01], [11.05, 11.76, 13.74], [7.83, 12.9, 4.48], [0.12, 8.35, 8.5], [3.34, 3.6, 2.6], [6.52, 7.29, 6.05], [6.67, 1.86, 13.11], [1.39, 5.54, 7.19], [5.32, 9.03, 13.61], [12.41, 0.95, 6.71], [2.46, 10.51, 6.66], [5.45, 6.17, 2.57], [5.98, 10.94, 6.81], [4.85, 9.64, 3.82], [3.28, 8.66, 6.76], [13.42, 13.0, 6.96], [2.43, 12.3, 3.15], [8.08, 11.68, 9.17], [3.5, 13.37, 7.45], [4.13, 3.8, 12.87], [12.32, 6.38, 5.82], [2.42, 8.16, 11.5], [11.3, 5.41, 12.34], [10.66, 0.97, 1.27], [13.44, 0.56, 3.38]]}}, "density": {"method": "The volume that VASP's r²SCAN+rVV10 gave after the learned potential's quench.", "known_error": "It was about 4% under the measured density in 32 chalcogenide glasses and films.", "g_per_cm3": 3.01}, "thermal_conductivity": {"method": "Calculated by the harmonic theory of Allen and Feldman, in r²SCAN+rVV10 without spin, by our plane-wave PAW DFT code. That relaxed the cell's atoms again at its volume, to 0.003 eV/Å, and found its force constants by perturbation theory, at 300 eV and Γ. They were interpolated to 4×4×4 wavevectors, with the long-ranged forces of the Born charges. A mode's diffusivity sums its couplings to the others by the heat flux, and we gave that sum's delta function a Gaussian's standard deviation of 0.59 meV, which is four spacings of the lower half of the modes. The modes have Bose–Einstein statistics, and the structure is frozen at every temperature. Anharmonicity, the long free paths of sound waves, any electrons' heat and a film's interfaces are left out.", "known_error": "It usually reads low, and it failed its check on changes. For about 35 chalcogenide glasses and films at room temperature, it gave a median of about 0.75 of the measured value, and 0.6 to 1.15 for eight in ten. Most bulk selenides read about 0.7, as did Ge₂Sb₂Te₅, the best-measured film, while one laboratory's films and two Te-rich glasses mostly read high. It followed the changes among bulk Ge–Ga–Se glasses, but among like tellurides it did worse than assuming none. Other temperatures are unchecked, and many such glasses soften or crystallise below 600 K.", "cautions": ["Some of these results are doubtful; see the notes after them."], "at_300_k_w_per_m_k": 0.17, "along_x_y_and_z_at_300_k_w_per_m_k": [0.15, 0.164, 0.195], "by_temperature_w_per_m_k": {"100 K": 0.139, "150 K": 0.154, "200 K": 0.162, "250 K": 0.167, "300 K": 0.17, "400 K": 0.173, "500 K": 0.174, "600 K": 0.175}, "notes_on_the_results": {"cautions": ["In this cell, some interpolated modes away from Γ are imaginary, and are left out."]}}, "dielectric_response": {"method": "Perturbation theory in r²SCAN+rVV10 by our DFT code, on one shifted k-point, with the ions' part from the harmonic modes at Γ. One soft mode can dominate that part in a cell.", "known_error": "These weren't checked against measurements, and defect levels in a quenched cell's gap can inflate them. In 99 chalcogenide cells the electronic constant was a median 6% above that of a method in VASP, and the static one 9%.", "electronic_dielectric_constant": 5.83, "static_dielectric_constant": 8.66, "mean_born_charges_e": {"As": 1.9, "S": -1.21}}, "run_times": ["r²SCAN+rVV10 relaxation, perturbation theory with a field and Allen–Feldman sums in our DFT code (98 atoms): 848 s on 16 vCPUs (AMD EPYC)."]}